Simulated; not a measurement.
{"formula": "K2ZnSn2Se6", "space_group": "P4/ncc", "property": "relaxed structure and ground state", "method": {"name": "HSEsol", "program": "dft", "in_general": "The crystal is relaxed with density functional theory in a plane-wave PAW code, using HSEsol, a hybrid of PBEsol with a quarter of exact exchange at short range, with spin. DFT starts from a learned potential's guess (PET-MAD or PET-OMat) where that lies near the starting structure, and from the starting structure too where the guess goes far. A few collinear magnetic orders are tried wherever a moment survives, and the relaxation keeps the starting symmetry unless such an order lowers it. All this is at 0 K, for perfectly ordered crystals, without zero-point energy, spin–orbit coupling, a Hubbard U or long-range dispersion forces. Here r²SCAN relaxes each crystal first and searches its magnetic orders. HSEsol then relaxes it again on a coarser k-mesh, and its energy is corrected to the usual mesh by the change that r²SCAN shows between the two. In HSE06, where we tested it, that leaves an error of about 2 meV per atom in an insulator, and up to 20 in a metal. Where both functionals give a crystal no moments and a gap of over 0.15 eV, and r²SCAN shows that the coarser mesh displaces its structure, that is corrected in the same way.", "caveats": ["HSEsol keeps HSE06's screening length, which HSE06's authors chose partly by its agreement with 13 solids' measured band gaps, and this crystal may have been among them."]}, "structure": {"origin_choice": 2, "cell": {"a": 8.182, "c": 19.483}, "sites": [["K", "4c", 0.25, 0.25, 0.0282], ["K", "4c", 0.25, 0.25, 0.3239], ["Zn", "4b", 0.75, 0.25, 0], ["Sn", "8e", 0.75, 0.25, 0.1615], ["Se", "8f", 0.0862, 0.9138, 0.25], ["Se", "16g", 0.0715, 0.595, 0.081]], "relaxed_in": "HSEsol", "starting_structure": "a measured one from the Crystallography Open Database", "before_relaxation": {"space_group": "P4/ncc", "origin_choice": 2, "cell": {"a": 8.151, "c": 19.57}, "sites": [["K", "4c", 0.25, 0.25, 0.0252], ["K", "4c", 0.25, 0.25, 0.3234], ["Zn", "4b", 0.75, 0.25, 0], ["Sn", "8e", 0.75, 0.25, 0.1617], ["Se", "8f", 0.0853, 0.9147, 0.25], ["Se", "16g", 0.0711, 0.5924, 0.0815]]}}, "values": {"volume_Å3_per_atom": 29.64, "density_g_per_cm3": 4.35, "formation_energy_eV_per_atom": -0.825, "band_gap_eV": 2.54, "least_direct_gap_eV": 2.59, "magnetic_order": "none"}, "measured": ["Measured at an unlisted temperature: a = 8.151 Å and c = 19.570 Å (Zhou et al., Dalton Transactions, 2016; COD 7038846). The relaxed volume is 0.3% larger. In the measured cell, the relaxed fractional coordinates put every atom within 0.06 Å of its measured place."], "notes_on_the_results": {"notes": ["Relaxed K₂ZnSn₂Se₆: space group P4/ncc, 44 atoms in the primitive cell, 29.64 Å³ per atom, 4.35 g/cm³", "Neighbours: K1 has 8 Se (4 at 3.34 and 4 at 3.61 Å). K2 has 8 Se (4 at 3.38 and 4 at 3.46 Å). Zn has 4 Se at 2.50 Å [ZnSe₄ tetrahedron, angles 102 to 114°]. Sn has 4 Se (2 at 2.49 and 2 at 2.56 Å) [SnSe₄ tetrahedron, angles 95 to 118°]. Se1 has 2 Sn at 2.56 Å (85° apart) and 2 K at 3.38 Å. Se2 has 1 Sn at 2.49 Å, 1 Zn at 2.50 Å (Sn–Se–Zn 78°) and 3 K (1 at 3.34, 1 at 3.46 and 1 at 3.61 Å). The shortest Zn–Sn distance is 3.15 Å, Sn–Sn 3.45 Å and K–K 3.98 Å.", "Formation energy: −0.825 eV per atom, from bcc K (space group Im-3m), hcp Zn (space group P6_3/mmc), grey Sn (space group Fd-3m) and trigonal Se (space group P3_121).", "Magnetism: no moments.", "r²SCAN had relaxed the crystal to 30.78 Å³ per atom.", "Band gap (HSEsol): 2.54 eV, indirect, from a point near k = (0.25, 0.25, 0) to Γ. At their nearest, the two edges' k-points lie 0.27 Å⁻¹ apart. The least direct gap is 2.59 eV, at Γ. On this structure r²SCAN's gap is 2.02 eV, and its least direct gap is 2.06 eV. Here k is in the reciprocal axes of the conventional cell."]}, "run_times": {"this_calculation": ["The learned potential PET-MAD, first guess at the structure, which DFT may not use (44 atoms): 12 s on 4 vCPUs (Intel Xeon).", "r²SCAN single point, 3 runs (44 atoms): from 24 s (32 k-points) to 38 s (8 k-points, spin-polarised) on 16 vCPUs (Intel Xeon), summing to 94 s.", "r²SCAN single point (44 atoms, 4 k-points): 34 s on 4 vCPUs (AMD EPYC).", "r²SCAN relaxation (44 atoms, 8 k-points, 5 steps): 51 s on 16 vCPUs (Intel Xeon).", "HSEsol relaxation (44 atoms, 4 k-points, 6 steps): 20 min on 32 vCPUs (AMD EPYC).", "r²SCAN single point with band energies, 2 runs (44 atoms, 8 k-points): 47 s (bands at 47 k-points) and 60 s (bands at 34 k-points) on 16 vCPUs (AMD EPYC).", "HSEsol single point with band energies (44 atoms, 4 k-points, bands at 2 k-points): 3.0 min on 32 vCPUs (AMD EPYC).", "Together these used 14 vCPU-hours."]}}